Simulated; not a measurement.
{"formula": "Gd2VO4(AsO4)", "space_group": "I-4m2", "property": "Mössbauer parameters", "of": {"nucleus": "155Gd"}, "method": {"name": "r²SCAN", "program": "dft", "known_error": "In our tests its isomer shifts missed 17 measured ones by 0.02 mm/s on average, of a range of 0.7."}, "notes": ["The parameters are for atoms at rest. Velocities are for the γ ray of 86.5 keV. The coupling is eQVzz, for the ground level's tabulated quadrupole moment Q of +1270 mb (Stone, IAEA, INDC(NDS)-0833, 2021). A site's number counts its element's sites in the structure's order.", "The isomer shift is against a source in SmPd₃, from the density at the nucleus by a straight line that is fitted to the measured shifts of 17 sites. Thirteen of those sites are in closely related silicides, and none is in an oxide. In our tests on three metals, Vzz was 0.4 to 1.6 times the measured one.", "Spin–orbit coupling is left out, which can move the gradients at and beside Gd. In our tests it moved some heavy elements' by next to nothing, and Bi's in Bi₂Se₃ by over half.", "The gradients are those of the magnetic state, whose order, uneven filling of the orbitals or slight distortion can give a site a gradient or an asymmetry that the structure's symmetry forbids.", "The remaining notes are on the crystal's structure and ground state.", "In a wide-gap oxide of Ti, V, Nb, Ta, Mo or W, the gap in r²SCAN is typically 0 to 15% below the measured edge of absorption, by our tests.", "r²SCAN can choose the wrong magnetic order, or give one to a crystal that really has none."], "caution": "The crystal's structure or ground state is in some doubt; see the notes after the results.", "values": {"sites": {"Gd1": {"isomer_shift_mm_per_s": 0.62, "quadrupole_coupling_mm_per_s": 1.44, "Vzz_1e21_V_per_m2": 3.27, "asymmetry": 0, "Vzz_axis": "along c"}, "Gd2": {"isomer_shift_mm_per_s": 0.56, "quadrupole_coupling_mm_per_s": 0.44, "Vzz_1e21_V_per_m2": 1.01, "asymmetry": 0, "Vzz_axis": "along c"}}, "mean_isomer_shift_mm_per_s": 0.59}, "structure": {"cell": {"a": 7.185, "c": 6.351}, "sites": [["Gd", "2a", 0, 0, 0], ["Gd", "2c", 0, 0.5, 0.25], ["V", "2b", 0, 0, 0.5], ["As", "2d", 0, 0.5, 0.75], ["O", "8i", 0.1822, 0, 0.6726], ["O", "8i", 0.32, 0, 0.079]], "relaxed_in": "r²SCAN", "starting_structure": "a calculated one, made by putting other elements into a structure from the Materials Project or the Crystallography Open Database and relaxing it with the learned potential PET-OMat"}, "ground_state": {"method": "r²SCAN", "program": "dft", "energy_above_hull_meV_per_atom": 0, "magnetic_order": "ferrimagnetic", "kind_of_order_is_decided_in_this_method": false}, "notes_on_the_results": {"notes": ["No hyperfine field is given, since in our tests at Eu and Gd its contact part was 3 to 8 times the whole measured field.", "The remaining notes are on the crystal's structure and ground state.", "The magnetic order is undecided, since the lowest states are too close to rank with confidence. Its opposed Gd moments are equal, as in an antiferromagnet, and it counts as ferrimagnetic only because no symmetry relates their sites."]}, "run_times": {"this_property": ["r²SCAN single point with electric field gradients (12 atoms, 256 k-points, spin-polarised): 1.8 min on 4 vCPUs (Intel Xeon)."]}}